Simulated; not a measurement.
{"formula": "Ag2Zr(SeO3)2F2", "space_group": "Cmce", "property": "point defect", "of": {"defect": "F vacancy", "site": ["F", "8f", 0, 0.1453, 0.3869]}, "method": {"name": "r²SCAN supercell at one k-point, searched from several starting structures in PBEsol, corrected for its size, and set against HSE06's band edges", "program": "VASP 6.6.1, with our DFT code for the band edges and the permittivity, and pydefect 0.10.1 for the correction", "known_error": "Seven anion vacancies' levels were 0.6 eV from measured ones on average; formation energies were 0.5 eV off for Schottky and Frenkel pairs, nearly all in halides, and a like calculation of neutral oxygen vacancies was 0.8 eV off."}, "notes": ["The remaining notes are on the crystal's structure and ground state.", "r²SCAN puts Cu's and Ag's filled d levels too high, so such a compound's gap is typically 0.8 to 1.5 eV too narrow, and can close."], "caution": "Some of these results are doubtful; see the notes after them.", "structure": {"cell": {"a": 7.404, "b": 31.432, "c": 6.29}, "sites": [["Ag", "8d", 0.2204, 0, 0], ["Ag", "8e", 0.25, 0.2328, 0.25], ["Zr", "8e", 0.25, 0.1193, 0.25], ["Se", "8f", 0, 0.0756, 0.6623], ["Se", "8f", 0, 0.182, 0.8721], ["O", "8f", 0, 0.0243, 0.7364], ["O", "8f", 0, 0.2353, 0.9161], ["O", "16g", 0.183, 0.0741, 0.491], ["O", "16g", 0.1823, 0.1685, 0.0259], ["F", "8f", 0, 0.0933, 0.1215], ["F", "8f", 0, 0.1453, 0.3869]], "relaxed_in": "r²SCAN", "starting_structure": "a measured one from the Crystallography Open Database"}, "values": {"host_band_gap_eV": 3.75, "stable_charges": [1, -1], "transition_levels": [{"charges": "+1/-1", "above_valence_band_eV": 2.48, "below_conduction_band_eV": 1.27}], "formation_energy_with_fermi_level_at_valence_band_top_eV": {"+1": -0.55, "0": 2.33, "-1": 4.41}, "formation_energy_with_fermi_level_in_mid_gap_eV": 1.33, "growth_for_these_energies": {"chemical_potentials_from_elements_at_0_K_eV": {"F": -2.78}, "in_equilibrium_with": ["solid ZrF₄ from the Materials Project", "solid Zr(SeO₃)₂ (structure by analogy)", "solid Ag₂Se from the Materials Project", "solid ZrO₂ from the Materials Project"]}, "opposite_growth": {"chemical_potentials_from_elements_at_0_K_eV": {"F": -2.64}, "in_equilibrium_with": ["solid ZrF₄ from the Materials Project", "solid Zr(SeO₃)₂ (structure by analogy)", "solid Ag₂Se from the Materials Project", "solid AgSe₂ (structure by analogy)"], "adds_to_formation_energy_eV": 0.13}}, "ground_state": {"method": "r²SCAN", "program": "our DFT code", "energy_above_hull_meV_per_atom": 0, "magnetic_order": "none"}, "notes_on_the_results": {"notes": ["Charges from +1 to −1 were calculated, in a supercell of 104 atoms whose images lie 9.7 Å apart. There, at one mean-value k-point, away from Γ, VASP relaxed eight defect structures with PBEsol, and then, with r²SCAN, the best at each charge that the defect held. A relaxation stops, often at its first step in the second functional, once it is predicted to gain under 4 meV more in the first or 8 meV in the second, and that gain is counted. One that runs out of steps may have up to 50 meV left. The size correction (after Kumagai and Oba) uses a static permittivity of 8.8 to 10.7 by axis. Of two sites it is on the one that is lowest at a charge of +1, by 0.15 eV in PBEsol. Its other charges were started only there, and on another site its levels may differ.", "Aligned by the mean electrostatic potential, HSE06's valence-band top lies 0.83 eV below r²SCAN's, and its conduction-band bottom 0.44 eV above r²SCAN's, whose gap is 2.48 eV with the supercell's settings. Unless it is said below, a deep level stays put while those edges move, so its depth changes by that edge's shift.", "The level (+1/−1) takes more than one electron at once (negative U), and there the charge 0 lies 0.40 eV higher.", "At a charge of +1, its 2 nearest Zr (at first 2.20 Å away) move about 0.15 Å outwards, its nearest F (at first 2.34 Å away) moves about 0.4 Å inwards, and its 2 nearest O (at first 2.52 Å away) move by up to 0.2 Å inwards. At a charge of −1, one O atom nearby moves 1.1 Å towards the site, and then has 1 Zr at 1.85 Å, while 2 other O atoms move 0.6 to 0.7 Å.", "By these energies the crystal can't form from F₂ and O₂ at 1000 K and 1 bar (−1.09 eV for F and −1.10 eV for O), so the growth that needs the least of those gases is taken, whether or not it is the best.", "At a charge of −1 the defect can capture a hole from the valence-band top, which frees 2.08 eV. Its luminescence isn't settled, since with the atoms held the charge of 0 didn't stay on the defect, so these numbers are only for information. The atoms then move, by 5.1 amu^½ Å in mass-weighted distance, and give 0.80 eV to phonons, so the emission peaks at 1.28 eV. Of that relaxation, 0.21 eV is the correction for the cell's size, mostly for the ions' polarisation beyond it. The motion and its forces are only those within the cell. By the forces that set off that motion, the phonons' mean energy is 48 meV, and so the Huang–Rhys factor is 17. That makes the band 0.46 eV wide at half its height in the cold, and 0.54 eV at 300 K. The two states' parabolas cross 0.51 eV up, which is the classical barrier to capture without light. Any error in HSE06's gap passes into these energies. This capture is at the level (0/−1), 2.08 eV above the valence-band top and 1.68 eV below the conduction-band bottom. That isn't among the levels above, since the state at a charge of 0 misses being stable by 0.40 eV where it comes nearest. In that state, with one unpaired electron and 62% of the atoms' spin on one Se and one O, its 2 nearest Zr (at first 2.20 Å away) move about 0.1 Å outwards, its nearest F (at first 2.34 Å away) moves about 0.35 Å inwards, and its 2 nearest O (at first 2.52 Å away) move by 0.2 to 0.7 Å inwards.", "With the Fermi level less than 0.55 eV above the valence-band top its energy is below zero, so it would form until it had pushed the Fermi level back.", "Only the nearest neighbours are listed, so longer bonds may be left out. HSE06 often makes so wide a gap too narrow, by a few tenths of an eV or, in the widest, by over 2 eV, so levels may lie further from one edge or both than is given, and one just inside the true gap may be missed. The edges' error also passes into the formation energies of charged states, and of those with a shallow or localised carrier."]}, "run_times": {"this_property": ["Our DFT code, r²SCAN single point (52 atoms, 12 k-points): 22 s on 4 vCPUs (AMD EPYC).", "Our DFT code, HSE06 single point (52 atoms, 12 k-points): 2.9 min on 32 vCPUs (AMD EPYC).", "Our DFT code, r²SCAN single point with band energies (52 atoms, 32 k-points, bands at 4 k-points): 14 s on 16 vCPUs (AMD EPYC).", "Our DFT code, r²SCAN DFPT Γ-point phonons, permittivity and Born charges with their ground state (52 atoms, 32 k-points, further k-points of its own for the field's response): 7.3 min on 16 vCPUs (AMD EPYC).", "pydefect, finite-size charge corrections, 15 runs: 2 to 7 s each on 4 vCPUs, summing to 47 s.", "Its runs, timed or not, include those on the perfect crystal, and any on an element, but not those behind its hull of competing phases."]}}